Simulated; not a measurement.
{"series": "Defects on C's site in 3C-SiC, at a charge of −1, as scatterers of heat", "what_changes": "the guest", "about": "These values are gathered from the members' own records, and the series may have further members that aren't given here. A pair of members is compared in the methods that have both. The methods disagree on it if two put it in opposite orders, each by more than any stated margin, and it's otherwise too close to tell if one is within that margin. Signs are counted likewise. A percentage is null where the mean size is within the margin. Agreement between methods doesn't show that they're right.", "quantities": [{"quantity": "the thermal resistivity that 1e20 defects per cm³ add at 300 K, in m K/kW", "methods_and_checks": ["Each value is from VASP's force constants in that method, our T-matrix for one defect, and phono3py's Boltzmann equation, with our own sum over the three lowest branches. HSE06 and PBEsol take part of their force constants from r²SCAN, so the three aren't independent. Scattering by free carriers is left out, and for dopants that give them the measured added resistivity is typically four times r²SCAN's. For other impurities r²SCAN's is typically off by a factor of 1.6, either way. Both missed our pass mark of 1.5. Defects nearly always lower the conductivity, so the tally of signs says little here."], "members": [{"member": "B", "r²SCAN": 0.23, "HSE06": 0.246, "PBEsol": 0.295}, {"member": "Ga", "r²SCAN": 3.2, "HSE06": 3.27, "PBEsol": 3.68}], "agreement": {"all methods": {"on_each_member's_sign": {"agree": 2, "disagree": 0}, "on_each_pair's_order": {"agree": 1, "disagree": 0}}, "HSE06 against r²SCAN": {"on_each_member's_sign": {"agree": 2, "disagree": 0}, "on_each_pair's_order": {"agree": 1, "disagree": 0}, "mean_difference": 0.043, "mean_absolute_difference_as_percent_of_the_mean_size": 2.5, "mean_absolute_difference_in_changes_between_members_as_percent_of_their_mean_size": 1.8}, "PBEsol against r²SCAN": {"on_each_member's_sign": {"agree": 2, "disagree": 0}, "on_each_pair's_order": {"agree": 1, "disagree": 0}, "mean_difference": 0.272, "mean_absolute_difference_as_percent_of_the_mean_size": 15.9, "mean_absolute_difference_in_changes_between_members_as_percent_of_their_mean_size": 14.0}}}, {"quantity": "the fall in the conductivity, as a mean over directions, at 300 K with 1e20 defects per cm³, in per cent", "methods_and_checks": ["Each value is from VASP's force constants in that method, our T-matrix for one defect, and phono3py's Boltzmann equation, with our own sum over the three lowest branches. HSE06 and PBEsol take part of their force constants from r²SCAN, so the three aren't independent. Scattering by free carriers is left out, and for dopants that give them the measured added resistivity is typically four times r²SCAN's. For other impurities r²SCAN's is typically off by a factor of 1.6, either way. Both missed our pass mark of 1.5. Defects nearly always lower the conductivity, so the tally of signs says little here."], "members": [{"member": "B", "r²SCAN": 9.9, "HSE06": 11.3, "PBEsol": 12.0}, {"member": "Ga", "r²SCAN": 60.4, "HSE06": 62.8, "PBEsol": 63.0}], "agreement": {"margin": 1.0, "all methods": {"on_each_member's_sign": {"agree": 2, "disagree": 0}, "on_each_pair's_order": {"agree": 1, "disagree": 0}}, "HSE06 against r²SCAN": {"on_each_member's_sign": {"agree": 2, "disagree": 0}, "on_each_pair's_order": {"agree": 1, "disagree": 0}, "mean_difference": 1.9, "mean_absolute_difference_as_percent_of_the_mean_size": 5.4, "mean_absolute_difference_in_changes_between_members_as_percent_of_their_mean_size": 2.0}, "PBEsol against r²SCAN": {"on_each_member's_sign": {"agree": 2, "disagree": 0}, "on_each_pair's_order": {"agree": 1, "disagree": 0}, "mean_difference": 2.35, "mean_absolute_difference_as_percent_of_the_mean_size": 6.7, "mean_absolute_difference_in_changes_between_members_as_percent_of_their_mean_size": 1.0}}}, {"quantity": "the guest's mean stiffness against being moved alone, as a change in per cent from that of the atom that it replaces", "methods_and_checks": ["Each value is from VASP's force constants in that method, our T-matrix for one defect, and phono3py's Boltzmann equation, with our own sum over the three lowest branches. HSE06 and PBEsol take part of their force constants from r²SCAN, so the three aren't independent. Scattering by free carriers is left out, and for dopants that give them the measured added resistivity is typically four times r²SCAN's. For other impurities r²SCAN's is typically off by a factor of 1.6, either way. Both missed our pass mark of 1.5."], "members": [{"member": "B", "r²SCAN": 6.0, "HSE06": 5.0, "PBEsol": 5.0}, {"member": "Ga", "r²SCAN": -1.0, "HSE06": -5.0, "PBEsol": -6.0}], "agreement": {"margin": 2.0, "all methods": {"on_each_member's_sign": {"agree": 1, "disagree": 0, "too_close_to_tell": 1}, "on_each_pair's_order": {"agree": 1, "disagree": 0}}, "HSE06 against r²SCAN": {"on_each_member's_sign": {"agree": 1, "disagree": 0, "too_close_to_tell": 1}, "on_each_pair's_order": {"agree": 1, "disagree": 0}, "mean_difference": -2.5, "mean_absolute_difference_as_percent_of_the_mean_size": 71.4, "mean_absolute_difference_in_changes_between_members_as_percent_of_their_mean_size": 42.9}, "PBEsol against r²SCAN": {"on_each_member's_sign": {"agree": 1, "disagree": 0, "too_close_to_tell": 1}, "on_each_pair's_order": {"agree": 1, "disagree": 0}, "mean_difference": -3.0, "mean_absolute_difference_as_percent_of_the_mean_size": 85.7, "mean_absolute_difference_in_changes_between_members_as_percent_of_their_mean_size": 57.1}}}]}